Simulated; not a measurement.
{"formula": "CaMg6NiO8", "space_group": "P4/mmm", "property": "lattice thermal conductivity", "of": {"temperature_K": 300}, "method": {"name": "the phonons' Boltzmann equation with three-phonon, four-phonon and isotope scattering but none by spins, and wave-like tunnelling between branches, on forces from r²SCAN+U", "program": "The DFT code, phono3py 4.13 and FourPhonon 1.3, with our own scripts for the force constants", "known_error": "In our test of r²SCAN near 300 K on 44 crystals that are bonded in three dimensions, it lay typically 13% above single crystals' measured values and 50% above polycrystals', and one in ten was off by a factor of 2. None of those was a metal or a magnet, or held hydrogen."}, "notes": ["Ca and Mg are ordered here on sites with like surroundings, over which a real sample may mix them at random. The conductivity is the ordered model's. Scattering by disorder is left out, so the disordered alloy's may be several times lower, above all where it mixes unlike masses.", "The conductivity is a mean over directions, for the perfect lattice as it is at 0 K, whether or not that survives to this temperature.", "The force constants were fitted to the forces in 34 randomly displaced supercells, with Born charges found by perturbation theory with PBEsol+U, on the crystal as relaxed in that, with a U of 6.2 eV on Ni.", "The forces are those of the antiferromagnetic state that was calculated, at 0 K. Heat that the spins carry is left out, and so is their scattering of phonons. That scattering would lower the lattice's part, above all where the spins are disordered. In our test at 300 K, MnF₂, MnO and MnTe, and NiO and Fe₂O₃ with a U, came out at 0.7 to 1.4 times their measured conductivities, but Cr₂O₃ at 3.4 times.", "The strongest bonds set the cubic forces' share, which says little of a loosely held atom.", "The carriers' medians are weighted by the heat that each mode carries, and that of the free path needn't be the product of the other two. These medians follow whichever modes still carry the heat, so more scattering can raise them.", "Branches are counted from the lowest at each wavevector.", "The phonons' mesh has 405 wavevectors, and a listed mode's share of the heat is that of all its equivalent wavevectors together. The modes nearest Γ also stand for the longer waves that the mesh misses, so their shares, and those of the lowest frequencies, depend on the mesh.", "Tunnelling between branches is in the conductivity, and is left out of the shares of the heat and of the medians.", "This cell is nearly made up of copies of a smaller one, whose branches it folds together, so tunnelling's share isn't settled. In our test, on structures that a learned potential relaxed and with its forces, practically pure MgO, Si and AlN in cells of 16 to 64 atoms got 11 to 25% less conductivity than in their own cells, and up to 22% of it counted as tunnelling, against under 1%.", "An element's sites are numbered in the order in which the structure lists them.", "The heat capacity and the diffusivity too are the vibrations' alone.", "Wavevectors q are in the reciprocal axes of the conventional cell.", "The remaining notes are on the crystal's structure and ground state.", "In our tests on oxides of divalent Mn or Ni, the gap in r²SCAN with a U was mostly too narrow, by up to 1.8 eV.", "r²SCAN+U can choose the wrong magnetic order, or give one to a crystal that really has none."], "values": {"conductivity_W_per_m_K": 16, "conductivity_by_axis_W_per_m_K": {"a": 17, "b": 17, "c": 14}, "isotopically_pure_conductivity_W_per_m_K": 17, "conductivity_in_100_nm_grains_W_per_m_K": 8.4, "conductivity_by_axis_within_one_100_nm_grain_W_per_m_K": {"a": 9.1, "b": 9.1, "c": 6.8}, "frequency_below_which_heat_is_carried_in_100_nm_grains_cm-1": {"50%": 150, "90%": 354}, "percent_of_heat_by_the_lowest_three_branches_in_100_nm_grains": 55, "lattice_thermal_diffusivity_mm2_per_s": 5.0, "isochoric_heat_capacity_MJ_per_m3_K": 3.22, "heat_carriers": {"median_free_path_nm": 97, "median_speed_km_per_s": 5.3, "median_lifetime_ps": 20, "percent_of_heat_capacity_that_carries_half_the_heat": 0.34}, "frequency_below_which_heat_is_carried_cm-1": {"50%": 94, "90%": 274}, "percent_of_heat_by_frequency_cm-1": {"0 to 50": 29, "50 to 100": 24, "100 to 150": 20, "150 to 200": 10, "200 to 250": 5, "250 to 300": 4, "300 to 350": 3, "350 to 400": 2, "over 400": 3}, "percent_of_heat_by_branch": {"1": 23, "2": 43, "3": 10, "4": 5, "5": 3, "6": 1, "7 to 48": 16}, "modes_that_carry_the_most_heat": [{"branch": 1, "at": "q = (1/9, 0, 0)", "equivalent_wavevectors": 4, "frequency_cm-1": 48, "speed_km_per_s": 5.4, "lifetime_ps": 110, "percent_of_heat": 10.6}, {"branch": 2, "at": "q = (1/9, 0, 0)", "equivalent_wavevectors": 4, "frequency_cm-1": 49, "speed_km_per_s": 5.5, "lifetime_ps": 90, "percent_of_heat": 8.9}, {"branch": 2, "at": "q = (1/9, 0, 1/5)", "equivalent_wavevectors": 8, "frequency_cm-1": 65, "speed_km_per_s": 5.5, "lifetime_ps": 54, "percent_of_heat": 8.5}, {"branch": 1, "at": "q = (0, 0, 1/5)", "equivalent_wavevectors": 2, "frequency_cm-1": 44, "speed_km_per_s": 5.6, "lifetime_ps": 110, "percent_of_heat": 4.8}, {"branch": 2, "at": "q = (0, 0, 1/5)", "equivalent_wavevectors": 2, "frequency_cm-1": 44, "speed_km_per_s": 5.6, "lifetime_ps": 110, "percent_of_heat": 4.8}, {"branch": 2, "at": "q = (1/9, 1/9, 0)", "equivalent_wavevectors": 4, "frequency_cm-1": 69, "speed_km_per_s": 5.6, "lifetime_ps": 49, "percent_of_heat": 4.2}, {"branch": 3, "at": "q = (1/9, 0, 1/5)", "equivalent_wavevectors": 8, "frequency_cm-1": 104, "speed_km_per_s": 8.4, "lifetime_ps": 7.1, "percent_of_heat": 2.6}, {"branch": 2, "at": "q = (2/9, 1/9, 0)", "equivalent_wavevectors": 8, "frequency_cm-1": 107, "speed_km_per_s": 5.3, "lifetime_ps": 22, "percent_of_heat": 2.4}], "heat_capacity_weighted_anharmonic_linewidth_percent_of_frequency": 1.6, "cubic_forces_at_classical_thermal_displacements_percent_of_harmonic": 13, "four_phonon_percent_of_heat_carrying_phonons_scattering": 7, "tunnelling_percent_of_conductivity": null}, "structure": {"cell": {"a": 4.313, "c": 8.536}, "sites": [["Ca", "1a", 0, 0, 0], ["Mg", "1b", 0, 0, 0.5], ["Mg", "1d", 0.5, 0.5, 0.5], ["Mg", "4i", 0, 0.5, 0.2549], ["Ni", "1c", 0.5, 0.5, 0], ["O", "2e", 0, 0.5, 0.5], ["O", "2f", 0, 0.5, 0], ["O", "2g", 0, 0, 0.2647], ["O", "2h", 0.5, 0.5, 0.2506]], "relaxed_in": "r²SCAN+U (U = 2.4 eV on Ni)", "starting_structure": "a calculated one from the Materials Project"}, "ground_state": {"method": "r²SCAN+U", "program": "dft", "energy_above_hull_meV_per_atom": 78, "magnetic_order": "antiferromagnetic"}, "notes_on_the_results": {"notes": ["The conductivity would be 9% higher without four-phonon scattering, and unchanged in the relaxation-time approximation.", "Our own correction for the longest sound waves, which phono3py's mesh samples poorly, gives 19% of the conductivity.", "The grains' walls are taken to scatter every phonon. The conductivity in grains includes 0.70 W/(m K) of tunnelling, which was calculated again with the walls' scattering added to the modes' widths. The values by axis within one grain include tunnelling.", "Tunnelling isn't calculated again for the mean values without four-phonon scattering and with one isotope of each element, but is held at 0.69 W/(m K).", "By the fitted force constants, the lowest optical mode at Γ is 169 cm⁻¹, moving the atoms mostly perpendicular to c, with 41% of its kinetic energy on Ni, 26% on Mg (11% on Mg2), 17% on O and 15% on Ca; and the lowest mode of the waves that double the cell, at Z, is 103 cm⁻¹, moving the atoms mostly perpendicular to c, with 38% of its kinetic energy on Ni, 23% on O (14% on O2), 22% on Ca and 17% on Mg (17% on Mg3). A mode can be low because its atoms are heavy, so these shares needn't show which atom is held most loosely.", "A separate calculation of its harmonic spectrum, by frozen waves, found no imaginary mode at its own wavevectors."]}, "run_times": {"this_property": ["Drawing of randomly displaced supercells: 3 s on 4 vCPUs (AMD EPYC).", "r²SCAN+U single point, 38 runs (spin-polarised): from 12 s (96 atoms, 4 k-points) to 3.8 min (160 atoms, 6 k-points) on 16 vCPUs, summing to 24 min.", "PBEsol+U single point (32 atoms, 32 k-points, spin-polarised): 13 s on 4 vCPUs (AMD EPYC).", "PBEsol+U single point (32 atoms, 147 k-points, spin-polarised): 8 s on 16 vCPUs (AMD EPYC).", "PBEsol+U relaxation (32 atoms, 32 k-points, spin-polarised, 5 steps): 10 s on 16 vCPUs (AMD EPYC).", "PBEsol+U single point with band energies, 2 runs (32 atoms, 147 k-points, spin-polarised): 10 s (bands at 14 k-points) and 15 s (bands at 40 k-points) on 16 vCPUs (AMD EPYC).", "PBEsol+U DFPT permittivity and Born charges with their ground state (32 atoms, 32 k-points, further k-points of its own for the field's response, spin-polarised): 46 s on 16 vCPUs (Intel Xeon).", "phono3py and FourPhonon, phonon Boltzmann transport with three-phonon scattering and randomly sampled four-phonon processes, after a fit of force constants to given forces (16 atoms, 405 three-phonon q-points): 5.9 min on 16 vCPUs (AMD EPYC).", "Together these used 8.4 vCPU-hours."]}}